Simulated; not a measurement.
{"formula": "La2Mg2Sn3", "space_group": "C2/m", "property": "electric field gradients and quadrupole couplings", "method": {"name": "r²SCAN", "program": "dft", "known_error": "In our tests on 74 crystals, 83 quadrupole couplings of various elements lay typically 10% from the measured ones, and within 25% four times in five, though small ones can be far off."}, "notes": ["The gradients are for atoms at rest. Vzz is the tensor's principal value of largest size. A coupling is the size of eQVzz/h, for the isotope's tabulated quadrupole moment Q (Stone, IAEA, INDC(NDS)-0833, 2021). A site's number counts its element's sites in the structure's order.", "Spin–orbit coupling is left out, which can move the gradients at and beside Sn. In our tests it moved some heavy elements' by next to nothing, and Bi's in Bi₂Se₃ by over half."], "caution": "Some of these results are doubtful; see the notes after them.", "values": {"sites": {"La1": {"Vzz_1e21_V_per_m2": 2.79, "asymmetry": 0.7, "Vzz_axis": "at 25° to its shortest bond (to Sn)", "isotope": "139La", "quadrupole_coupling_size_MHz": 13.9, "highest_NQR_line_MHz": 2.83}, "La2": {"Vzz_1e21_V_per_m2": -3.96, "asymmetry": 0.53, "Vzz_axis": "at 35° to its shortest bond (to Sn)", "isotope": "139La", "quadrupole_coupling_size_MHz": 19.7, "highest_NQR_line_MHz": 4.11}, "Mg1": {"Vzz_1e21_V_per_m2": 0.76, "asymmetry": 0.96, "isotope": "25Mg", "quadrupole_coupling_size_MHz": 3.64, "highest_NQR_line_MHz": 0.97}, "Mg2": {"Vzz_1e21_V_per_m2": 0.99, "asymmetry": 0.17, "isotope": "25Mg", "quadrupole_coupling_size_MHz": 4.76, "highest_NQR_line_MHz": 1.42}, "Sn1": {"Vzz_1e21_V_per_m2": 6.84, "asymmetry": 0.51}, "Sn2": {"Vzz_1e21_V_per_m2": -3.81, "asymmetry": 0.63}, "Sn3": {"Vzz_1e21_V_per_m2": -9.27, "asymmetry": 0.81}}}, "structure": {"cell": {"a": 16.951, "b": 4.724, "c": 13.136, "beta": 126.36}, "sites": [["La", "4i", 0.1004, 0, 0.441], ["La", "4i", 0.2336, 0, 0.8339], ["Mg", "4i", 0.0894, 0, 0.1587], ["Mg", "4i", 0.4552, 0, 0.1783], ["Sn", "4i", 0.1258, 0, 0.9713], ["Sn", "4i", 0.3329, 0, 0.6769], ["Sn", "4i", 0.4162, 0, 0.3725]], "relaxed_in": "r²SCAN", "starting_structure": "a calculated one from the Alexandria database"}, "ground_state": {"method": "r²SCAN", "program": "dft", "energy_above_hull_meV_per_atom": 72, "magnetic_order": "none"}, "notes_on_the_results": {"notes": ["At Mg1, Mg2, Sn1, Sn2 and Sn3, a coarser mesh of k-points may change the gradient by up to a quarter, or by 0.04 × 10²¹ V/m² where it is small.", "Where the asymmetry is near 1, Vzz's sign and axis say little."]}, "run_times": {"this_property": ["r²SCAN single point with electric field gradients, 2 runs (14 atoms): 17 s (240 k-points) and 22 s (450 k-points) on 16 vCPUs (AMD EPYC)."]}}